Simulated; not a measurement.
{"formula": "As2Te2S", "space_group": "R-3m", "property": "electronic permittivity and Born charges", "method": {"name": "HSE06 perturbation theory, with the ions held, on the structure from r²SCAN+rVV10", "program": "dft", "known_error": "In our tests of HSE06 on 19 crystals without moments, the electronic permittivity was typically 2% from the measured one, and at worst 35% too low."}, "notes": ["Those differ slightly, which adds to the error of any difference between the runs, and can by itself fail a check.", "The indices and the reflectance, at normal incidence, hold well below the gap and above the vibrations, and the polarisability is by Clausius and Mossotti's relation. A single permittivity is a mean over directions, and the single index and the reflectance follow from the mean electronic permittivity. The principal indices are listed lowest first, and the birefringence is their spread.", "Tensors have x along a and y in the plane of a and b, and a Born tensor is that of the atom at its site's listed position, with a row for each direction of the field.", "The structure's stability wasn't tested in HSE06.", "The values leave out spin–orbit coupling.", "The remaining notes are on the crystal's structure and ground state.", "Without spin–orbit coupling, a narrow gap in r²SCAN+rVV10 of a compound of Sb, Te, Hg or Tl can be too wide as well as too narrow.", "With spin–orbit coupling a gap in r²SCAN+rVV10 is usually too narrow, so it needn't be nearer the real one than the gap without."], "caution": "Some of these results are doubtful; see the notes after them.", "structure": {"cell": {"a": 3.903, "c": 29.137}, "sites": [["As", "6c", 0, 0, 0.3868], ["Te", "6c", 0, 0, 0.224], ["S", "3a", 0, 0, 0]], "relaxed_in": "r²SCAN+rVV10", "starting_structure": "a calculated one from the Alexandria database"}, "values": {"electronic_permittivity": 25.9, "refractive_index": 5.09, "principal_refractive_indices": [3.759, 5.642, 5.642], "birefringence": 1.883, "reflectance_below_the_gap": 0.451, "electronic_polarisability_Å3_per_formula_unit": 27.3, "electronic_permittivity_tensor": [[31.8, 0, 0], [0, 31.8, 0], [0, 0, 14.1]], "born_charges_e": [{"site": "As", "mean": 5.96, "tensor": [[7.78, 0, 0], [0, 7.78, 0], [0, 0, 2.32]]}, {"site": "Te", "mean": -2.63, "tensor": [[-3.61, 0, 0], [0, -3.61, 0], [0, 0, -0.67]]}, {"site": "S", "mean": -6.67, "tensor": [[-8.35, 0, 0], [0, -8.35, 0], [0, 0, -3.3]]}]}, "ground_state": {"method": "r²SCAN+rVV10", "program": "dft", "energy_above_hull_meV_per_atom": 31, "magnetic_order": "none"}, "notes_on_the_results": {"notes": ["The field's first k-mesh was too coarse, so HSE06's response is from a finer one.", "Where the gap without exact exchange is narrow or closed, as it is here, HSE06's electronic permittivity can be far off."]}, "run_times": {"this_property": ["HSE06 single point (5 atoms, 100 k-points): 12 s on 16 vCPUs (AMD EPYC).", "HSE06 DFPT permittivity and Born charges with their ground state (5 atoms, 100 k-points): 16 min on 16 vCPUs (AMD EPYC).", "r²SCAN DFPT permittivity and Born charges with their ground state (5 atoms, 100 k-points): 2.3 min on 4 vCPUs (AMD EPYC).", "r²SCAN DFPT permittivity and Born charges with their ground state (5 atoms, 242 k-points, 2,700-point k-mesh for the density and further k-points of its own for the field's response): 42 s on 16 vCPUs (AMD EPYC).", "HSE06 DFPT permittivity and Born charges with their ground state (5 atoms, 432 k-points, further k-points of its own for the field's response): 5.2 min on 32 vCPUs (AMD EPYC).", "Together these used 7.4 vCPU-hours."]}}